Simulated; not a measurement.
{"formula": "Ga2SeO6", "space_group": "P4_2/mnm", "property": "electric field gradients and quadrupole couplings", "method": {"name": "r²SCAN", "program": "dft", "known_error": "In our tests on 74 crystals, 83 quadrupole couplings of various elements lay typically 10% from the measured ones, and within 25% four times in five, though small ones can be far off."}, "notes": ["The gradients are for atoms at rest. Vzz is the tensor's principal value of largest size. A coupling is the size of eQVzz/h, for the isotope's tabulated quadrupole moment Q (Stone, IAEA, INDC(NDS)-0833, 2021). A site's number counts its element's sites in the structure's order."], "caution": "Some of these results are doubtful; see the notes after them.", "structure": {"cell": {"a": 4.462, "c": 8.696}, "sites": [["Ga", "4e", 0, 0, 0.3349], ["Se", "2a", 0, 0, 0], ["O", "4f", 0.2893, 0.2893, 0], ["O", "8j", 0.3122, 0.3122, 0.3443]], "relaxed_in": "r²SCAN", "starting_structure": "a calculated one from the Open Quantum Materials Database"}, "values": {"sites": {"Ga": {"Vzz_1e21_V_per_m2": -1.9, "asymmetry": 0.23, "Vzz_axis": "along c", "isotope": "69Ga", "quadrupole_coupling_size_MHz": 7.84, "highest_NQR_line_MHz": 3.95}, "Se": {"Vzz_1e21_V_per_m2": 3.68, "asymmetry": 0.01}, "O1": {"Vzz_1e21_V_per_m2": 16.6, "asymmetry": 0.77, "isotope": "17O", "quadrupole_coupling_size_MHz": 10.3, "highest_NQR_line_MHz": 2.81}, "O2": {"Vzz_1e21_V_per_m2": 15.7, "asymmetry": 0.8, "isotope": "17O", "quadrupole_coupling_size_MHz": 9.74, "highest_NQR_line_MHz": 2.66}}}, "ground_state": {"method": "r²SCAN", "program": "dft", "energy_above_hull_meV_per_atom": 60, "magnetic_order": "none"}, "notes_on_the_results": {"notes": ["By Löwdin's projections, Ga's p orbital along the axis of Vzz holds 0.42 electrons, and the two across it 0.42 each on average. These counts move charge from anions to cations, so they compare only between sites with like neighbours, and to about 0.03 electron. In our tests an imbalance of under 0.2 electron followed the gradient poorly.", "Where the asymmetry is near 1, Vzz's sign and axis say little.", "The remaining notes are on the crystal's structure and ground state.", "At its size, the gap in r²SCAN is typically 20 to 40% too narrow, by our tests, and can be under half the real one."]}, "run_times": {"this_property": ["r²SCAN single point with electric field gradients (18 atoms, 216 k-points): 13 s on 4 vCPUs (AMD EPYC).", "r²SCAN single point (18 atoms, 216 k-points): 15 s on 4 vCPUs (AMD EPYC).", "Together these used 1.9 vCPU-minutes."]}}